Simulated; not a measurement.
{"formula": "K2Co(NO2)2Cl2", "space_group": "P-1", "property": "electric field gradients and quadrupole couplings", "method": {"name": "r²SCAN+U (U = 2.3 eV on Co)", "program": "dft", "known_error": "In our tests on 74 crystals, none a known magnet or with a U, 83 quadrupole couplings lay typically 10% from the measured ones, but small ones can be far off, and in four salts with nearly degenerate d orbitals Fe's Mössbauer splittings were mostly 1.6 to 3 times too large."}, "notes": ["The gradients are for atoms at rest. Vzz is the tensor's principal value of largest size. A coupling is the size of eQVzz/h, for the isotope's tabulated quadrupole moment Q (Stone, IAEA, INDC(NDS)-0833, 2021). A site's number counts its element's sites in the structure's order.", "The gradients are those of the magnetic state, whose order, uneven filling of the orbitals or slight distortion can give a site a gradient or an asymmetry that the structure's symmetry forbids. Where it makes a site's atoms differ, the largest is given. An NQR line leaves out the hyperfine field of that order, which would split it.", "The remaining notes are on the crystal's structure and ground state.", "In our tests on oxides, the gap in r²SCAN with a U missed measured ones by 0.5 eV on average, and was about as often too wide as too narrow.", "r²SCAN+U can choose the wrong magnetic order, or give one to a crystal that really has none."], "caution": "Some of these results are doubtful; see the notes after them.", "structure": {"cell": {"a": 4.124, "b": 7.25, "c": 8.18, "alpha": 59.51, "beta": 82.29, "gamma": 76.44}, "sites": [["K", "2i", 0.3857, 0.298, 0.3933], ["Co", "1a", 0, 0, 0], ["N", "2i", 0.3042, 0.2456, 0.8464], ["Cl", "2i", -0.0195, 0.9558, 0.7288], ["O", "2i", 0.1954, 0.4074, 0.6949], ["O", "2i", 0.5703, 0.2514, 0.9013]], "relaxed_in": "r²SCAN+U (U = 2.3 eV on Co)", "starting_structure": "a calculated one from the Alexandria database"}, "values": {"sites": {"K": {"Vzz_1e21_V_per_m2": 1.26, "asymmetry": 0.44, "isotope": "39K", "quadrupole_coupling_size_MHz": 1.83, "highest_NQR_line_MHz": 0.944}, "Co": {"Vzz_1e21_V_per_m2": 10.1, "asymmetry": 0.94, "isotope": "59Co", "quadrupole_coupling_size_MHz": 103, "highest_NQR_line_MHz": 19.9}, "N": {"Vzz_1e21_V_per_m2": -10.3, "asymmetry": 0.29, "isotope": "14N", "quadrupole_coupling_size_MHz": 5.09, "highest_NQR_line_MHz": 4.19}, "Cl": {"Vzz_1e21_V_per_m2": 6.8, "asymmetry": 0.24, "Vzz_axis": "towards a neighbouring Co", "isotope": "35Cl", "quadrupole_coupling_size_MHz": 13.4, "highest_NQR_line_MHz": 6.78}, "O1": {"Vzz_1e21_V_per_m2": -21.1, "asymmetry": 0.49, "isotope": "17O", "quadrupole_coupling_size_MHz": 13.1, "highest_NQR_line_MHz": 3.76}, "O2": {"Vzz_1e21_V_per_m2": -19.3, "asymmetry": 0.7, "isotope": "17O", "quadrupole_coupling_size_MHz": 11.9, "highest_NQR_line_MHz": 3.32}}}, "ground_state": {"method": "r²SCAN+U", "program": "dft", "energy_above_hull_meV_per_atom": 134, "magnetic_order": "antiferromagnetic"}, "notes_on_the_results": {"notes": ["By Löwdin's projections, Cl's p orbital along the axis of Vzz holds 1.84 electrons, and the two across it 1.95 each on average. These counts move charge from anions to cations, so they compare only between sites with like neighbours, and to about 0.03 electron. In our tests an imbalance of under 0.2 electron followed the gradient poorly.", "Where the asymmetry is near 1, Vzz's sign and axis say little.", "The remaining notes are on the crystal's structure and ground state.", "The crystal's relaxation moved far from the starting structure.", "The electrons with a U may settle in several states, and this is the lowest that a search found in this cell."]}, "run_times": {"this_property": ["r²SCAN+U single point with electric field gradients (22 atoms, 120 k-points, spin-polarised): 79 s on 16 vCPUs (Intel Xeon).", "r²SCAN+U single point (22 atoms, 120 k-points, spin-polarised): 31 s on 16 vCPUs (AMD EPYC).", "Together these used 29 vCPU-minutes."]}}